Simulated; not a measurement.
{"formula": "Ti9In2Ga", "space_group": "P4/mmm", "property": "orbital make-up of the electronic states", "method": {"name": "r²SCAN, with Löwdin's projections of the states", "program": "our DFT code", "known_error": "In our tests on 61 crystals, our DFT code and VASP agreed within 0.05 eV on a centre and 1 point on a share nine times in ten, but another choice of orbitals often changes a share by 10 to 60% of itself, and typically moves a centre by 0.1 eV, or by 0.3 for an early metal's d and 0.7 for a metal's p."}, "notes": ["Our DFT code projects the states on free atoms' orbitals, made orthogonal by Löwdin's method, and our own script averages over energy, so counts and shares are approximate.", "A shell's centre is the mean energy of the middle 80% of its filled states, over all its element's atoms, and its marks are the means around their 10% and 90% points. Its count includes its share of the bonds, so a formally empty shell has one too.", "Energies are from the Fermi level, and states are counted down to −17 eV. A shell may have gaps between its marks, so its centre is a mean and needn't be a level. Weight in a distant band can pull a mark far out, and the centre too.", "Densities of states are of both spins, and are converged to about 5%, except beside narrow peaks and in dips. Those at the Fermi level are averaged over about 0.1 eV, so beside a steep edge they take in its tail.", "The rest of the states lies in shells that aren't named, such as most elements' outer s, or in no orbital, as between the atoms. Most metals' empty p shells aren't projected on, so their neighbours' counts and shares take in part of that weight.", "These states are calculated without spin–orbit coupling, which would split In 5p.", "The remaining notes are on the crystal's structure and ground state.", "r²SCAN can give a metal moments that are too large, or that the real one lacks, and can choose the wrong order."], "values": {"filled_shells": {"Ti 3d": {"electrons_per_atom": 2.9, "centre_eV": -1.51, "lower_mark_eV": -3.3, "upper_mark_eV": -0.4}, "In 5s": {"electrons_per_atom": 1.2, "centre_eV": -6.39, "lower_mark_eV": -7.6, "upper_mark_eV": -3.8}, "In 5p": {"electrons_per_atom": 2.9, "centre_eV": -2.43, "lower_mark_eV": -4.6, "upper_mark_eV": -0.9}, "Ga 4s": {"electrons_per_atom": 1.2, "centre_eV": -6.94, "lower_mark_eV": -8.0, "upper_mark_eV": -4.4}, "Ga 4p": {"electrons_per_atom": 2.9, "centre_eV": -2.49, "lower_mark_eV": -4.4, "upper_mark_eV": -1.1}}, "states_at_the_fermi_level_per_eV_per_atom": 0.62, "mean_states_per_eV_per_atom_in_ranges_from_the_fermi_level": {"−1.5 to 0 eV": 0.91, "−0.3 to 0 eV": 0.58, "0 to 0.3 eV": 0.62, "0 to 1.5 eV": 1.12}, "shares_at_the_fermi_level_percent": {"Ti 3d": 83, "In 5p": 6, "Ga 4p": 3, "the rest": 7}, "states_at_the_fermi_level_per_eV_per_atom_of_its_element": {"Ti 3d": 0.69, "In 5s": 0.018, "In 5p": 0.23, "Ga 4s": 0.014, "Ga 4p": 0.19}}, "structure": {"cell": {"a": 4.171, "c": 12.457}, "sites": [["Ti", "1a", 0, 0, 0], ["Ti", "2e", 0, 0.5, 0.5], ["Ti", "2g", 0, 0, 0.3267], ["Ti", "4i", 0, 0.5, 0.1573], ["In", "2h", 0.5, 0.5, 0.3291], ["Ga", "1c", 0.5, 0.5, 0]], "relaxed_in": "r²SCAN", "starting_structure": "a calculated one from the Alexandria database"}, "ground_state": {"method": "r²SCAN", "program": "our DFT code", "energy_above_hull_meV_per_atom": 15, "magnetic_order": "ferromagnetic"}, "notes_on_the_results": {"notes": ["Within 1.5 eV of the Fermi level the density of states, per eV and atom and averaged over about 0.1 eV, is highest (1.86) at the upper end of that range. Within 1.5 eV of the Fermi level it is lowest (0.57) at −0.20 eV."]}, "run_times": {"this_property": ["Our DFT code, r²SCAN single point with density of states (12 atoms, 243 k-points, 1,536-point k-mesh for the density of states, spin-polarised): 53 s on 16 vCPUs (AMD EPYC)."]}}